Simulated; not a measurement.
{"formula": "Nd3Ni13B2", "space_group": "P6/mmm", "property": "Bader charges", "method": {"name": "r²SCAN, with Bader's analysis of the density", "program": "our DFT code", "known_error": "In our tests on ten compounds of lanthanides with 4f in the core, our DFT code's charge on the lanthanide was 0.03 to 0.08 e higher than VASP's, and no other element's differed by more."}, "notes": ["Sites are numbered by element in the order of the structure's list, and are given only where an element's atoms differ by 0.05 e or more.", "A Bader charge is not an oxidation state: in a salt it's usually smaller, and in an alloy it also counts how the atoms share the space.", "Our own script averages the atoms' charges, and gives any maximum of the density on a bond between two like atoms of a non-metal or metalloid to those atoms.", "Electrons between the atoms, as in an electride, count as an atom's unless the density has a maximum there.", "The remaining notes are on the crystal's structure and ground state.", "Nd is calculated as trivalent, with its 4f electrons held in the core, so their moment and levels are left out. Its PAW file is pslibrary's, regenerated with an added f projector that was set by agreement with VASP."], "caution": "The crystal's structure or ground state is in some doubt; see the notes after the results.", "values": {"mean_charges_e": {"Nd": 1.51, "Ni": -0.29, "B": -0.35}, "charges_of_unlike_sites_e": {"Ni1": -0.32, "Ni2": -0.32, "Ni3": -0.27}, "mean_basin_volumes_Å3": {"Nd": 17.4, "Ni": 12.8, "B": 7.8}}, "structure": {"cell": {"a": 4.995, "c": 10.829}, "sites": [["Nd", "1a", 0, 0, 0], ["Nd", "2e", 0, 0, 0.3276], ["Ni", "3g", 0.5, 0, 0.5], ["Ni", "4h", "1/3", "2/3", 0.3196], ["Ni", "6i", 0.5, 0, 0.1329], ["B", "2c", "1/3", "2/3", 0]], "relaxed_in": "r²SCAN", "starting_structure": "a measured one from the Crystallography Open Database"}, "ground_state": {"method": "r²SCAN", "program": "our DFT code", "energy_above_hull_meV_per_atom": 3, "magnetic_order_without_4f_moments": "antiferromagnetic", "kind_of_order_is_decided_in_this_method": false}, "notes_on_the_results": {"notes": ["The remaining notes are on the crystal's structure and ground state.", "The magnetic order is undecided, since the lowest states are too close to rank with confidence. DFT often gives a metal weak moments, outside its 4f shells, that the real one lacks, so this one's may not be real. In the real crystal, ordered 4f spins can induce such weak moments, and set their order."]}, "run_times": {"this_property": ["Our DFT code, r²SCAN single point with Bader charges (36 atoms, 300 k-points, spin-polarised): 1.8 min on 16 vCPUs (AMD EPYC)."]}}